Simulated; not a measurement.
{"formula": "BaPdN", "space_group": "P4_2/mmc", "property": "plasma frequency and Fermi velocity", "method": {"name": "r²SCAN", "program": "The DFT code and BoltzTraP2 26.3.1", "known_error": "In our tests on 28 metals, its plasma frequencies missed the measured ones by 13% in the median and were mostly too high, most of all in the magnets Fe and FeSn, at 1.7 and 2.6 times the measured."}, "notes": ["BoltzTraP2 interpolated the bands from 400 irreducible k-points. The sums over the Fermi surface are at 300 K, without spin–orbit coupling. The plasma frequency is Drude's, unscreened. All electrons are taken to have one mean free path λ, which isn't calculated. Correlations that make electrons heavier are left out."], "structure": {"cell": {"a": 3.917, "c": 8.208}, "sites": [["Ba", "2e", 0, 0, 0.25], ["Pd", "2b", 0.5, 0.5, 0], ["N", "2c", 0, 0.5, 0]], "relaxed_in": "r²SCAN", "starting_structure": "a calculated one from the Alexandria database"}, "values": {"plasma_frequency_eV": 3.8, "rms_fermi_velocity_1e5_m_per_s": 5.33, "resistivity_times_mean_free_path_1e-16_ohm_m2": 18.3, "lowest_plasma_frequency_eV": 0.92, "highest_plasma_frequency_eV": 4.61, "resistivity_times_mean_free_path_along_best_axis_1e-16_ohm_m2": 12.4, "resistivity_times_mean_free_path_along_worst_axis_1e-16_ohm_m2": 276}, "ground_state": {"method": "r²SCAN", "program": "dft", "energy_above_hull_meV_per_atom": 125, "magnetic_order": "none"}, "notes_on_the_results": {"notes": ["The plasma frequency is 4.61 eV in the ab plane and 0.92 along c, with a root mean square of 3.80. On their own k-mesh, these sums have 0.41 states per eV and atom at the Fermi level.", "The resistivity times λ is 12.4 × 10⁻¹⁶ Ω m² in the ab plane and 276 along c, with a harmonic mean of 18.3."]}, "run_times": {"this_property": ["r²SCAN single point with band energies, 2 runs (6 atoms, 384 k-points): 20 s (bands at 165 k-points) and 21 s (bands at 72 k-points) on 4 vCPUs (Intel Xeon).", "r²SCAN single point with band energies, 3 runs (6 atoms, 384 k-points): from 9 s (bands at 320 k-points) to 12 s (bands at 400 k-points) on 16 vCPUs (Intel Xeon), summing to 33 s.", "BoltzTraP2, band interpolation and Boltzmann transport, 3 runs (6 atoms, 4 bands): from 3 s (72 irreducible k-points) to 4 s (400 irreducible k-points) on 4 vCPUs (AMD EPYC), summing to 11 s.", "Together these used 12 vCPU-minutes."]}}